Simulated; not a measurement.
{"material": "amorphous Sc₂Si₂O₇ on GaAs", "family": "amorphous insulators on silicon, germanium and other cubic channels", "design": {"channel": "GaAs", "host": "Si", "guest": "Sc", "share": 0.5, "nitrogen": 0}, "what": "one cell of amorphous Sc₂Si₂O₇", "formula": "Sc20O70Si20", "method": "Quenched from the melt with the learned potential PET-MAD, which also gave the vibrations, and relaxed with its cell in r²SCAN (our DFT code). The gap with vibrations is from one snapshot, so its difference from the gap at rest is noisy. A gap is at Γ. It passes over one filled level for every 20 anions, and up to as many empty ones that are spread over fewer than ten atoms. The optical permittivity is from r²SCAN in VASP.", "check_against_measurements": {"summary": "This method failed its check, against internal photoemission from one group on 12 channels and photoemission from seven groups on silicon. Between channels, a change in the insulator's conduction edge over the channel's valence edge was 0.68 eV off (root mean square), where 0.5 was allowed and predicting no change gives 0.70. A change of insulator was 0.69 eV off for electrons, against 0.64, and 0.87 for holes, against 0.92. Without silica, both were about twice as far off as predicting no change. Against internal photoemission, the conduction edges of insulators other than silica lay 0.5 eV too low on silicon, on average, and 0.5 eV too high on germanium. Barriers for holes were 0.7 eV too high on average, and Al₂O₃'s and HfO₂'s on silicon 0.9 to 2.3 eV too high. Nine of the alloy channels weren't compared, SiGe among them. The channel's gap, which the barrier for electrons subtracts, is unchecked, as are the density, the permittivity and the bonds.", "properties": {}}, "caveats": ["By our own rule, a cell is partly crystallised if its cations' strongest Bragg peak is over half a perfect crystal's. Glassy ones have 0.15 to 0.4 of it, and some lie between.", "The hybrid's gaps of these glasses can miss those of real films by about 2 eV either way. Silica's is 9.9 eV against a measured 8.9 (Afanas'ev and Stesmans, 2000)."], "quench_ps": 13.8, "partly_crystallised": false, "density_g_cm3": 2.705, "optical_permittivity_zz": 2.8, "gap_ev": {"r2scan": 4.479, "hse06": 5.733, "dielectric_dependent_pbe0": 7.602, "dielectric_dependent_pbe0_with_vibrations": 7.423}, "cations": {"Sc": {"anions_around": 5.35, "median_bond_angstrom": 2.098}, "Si": {"anions_around": 4.0, "median_bond_angstrom": 1.629}}, "largest_force_left_ev_angstrom": 0.046, "structure_from_learned_potential": {"lattice_angstrom": [[11.754, 0.0, 0.0], [0.0, 11.754, 0.0], [0.0, 0.0, 11.754]], "sites_fractional": [["O", 0.7793, 0.707, 0.8462], ["Si", 0.2695, 0.0078, 0.1927], ["O", 0.3951, 0.6474, 0.8932], ["O", 0.7439, 0.5634, 0.9992], ["O", 0.7588, 0.6562, 0.2053], ["Si", 0.2184, 0.1549, 0.3897], ["Si", 0.7242, 0.5432, 0.1339], ["Si", 0.6862, 0.6824, 0.7468], ["Si", 0.8065, 0.2949, 0.5551], ["O", 0.9723, 0.548, 0.6353], ["Sc", 0.0523, 0.42, 0.5594], ["O", 0.0207, 0.0227, 0.6707], ["O", 0.8198, 0.2066, 0.6594], ["O", 0.5399, 0.8593, 0.548], ["O", 0.8053, 0.5075, 0.3873], ["O", 0.1394, 0.124, 0.4989], ["Sc", 0.7478, 0.9006, 0.2461], ["O", 0.4031, 0.4671, 0.2558], ["O", 0.7369, 0.4027, 0.5955], ["O", 0.8204, 0.8879, 0.085], ["Sc", 0.0751, 0.5666, 0.7825], ["Sc", 0.4698, 0.2975, 0.3486], ["Sc", 0.8556, 0.3578, 0.3112], ["O", 0.4033, 0.0394, 0.1777], ["O", 0.9339, 0.7122, 0.4935], ["O", 0.4011, 0.4651, 0.033], ["O", 0.6167, 0.8423, 0.3359], ["Sc", 0.7925, 0.0288, 0.9847], ["O", 0.2237, 0.9545, 0.621], ["O", 0.9264, 0.7006, 0.0143], ["Si", 0.7756, 0.1862, 0.7885], ["Sc", 0.8737, 0.651, 0.3275], ["O", 0.8004, 0.0491, 0.8141], ["O", 0.9244, 0.1144, 0.0398], ["O", 0.9479, 0.915, 0.9144], ["Si", 0.2501, 0.3963, 0.7935], ["O", 0.7648, 0.6553, 0.6303], ["Sc", 0.4932, 0.4963, 0.8617], ["O", 0.575, 0.3643, 0.9336], ["O", 0.775, 0.035, 0.3358], ["Sc", 0.9026, 0.9247, 0.7249], ["O", 0.9368, 0.537, 0.8737], ["O", 0.1976, 0.304, 0.0815], ["O", 0.8339, 0.2626, 0.8875], ["Si", 0.1183, 0.316, 0.1952], ["Sc", 0.0694, 0.0266, 0.9958], ["Sc", 0.6613, 0.51, 0.493], ["Sc", 0.5474, 0.1281, 0.1382], ["O", 0.0355, 0.6354, 0.2685], ["O", 0.6162, 0.9695, 0.1447], ["O", 0.1528, 0.4546, 0.2145], ["Si", 0.5338, 0.788, 0.4333], ["O", 0.9296, 0.3255, 0.4941], ["Sc", 0.2343, 0.4827, 0.0511], ["Si", 0.5834, 0.23, 0.9227], ["O", 0.9601, 0.7538, 0.7156], ["O", 0.5902, 0.5129, 0.1511], ["O", 0.2115, 0.6576, 0.0728], ["O", 0.622, 0.805, 0.7412], ["O", 0.2741, 0.8708, 0.1634], ["O", 0.3371, 0.2161, 0.4138], ["O", 0.2308, 0.033, 0.3214], ["O", 0.1194, 0.4923, 0.4303], ["Si", 0.9235, 0.8556, 0.4685], ["Sc", 0.2882, 0.1828, 0.976], ["O", 0.7508, 0.2396, 0.4379], ["O", 0.4561, 0.9652, 0.7365], ["O", 0.9821, 0.3137, 0.1808], ["O", 0.2447, 0.6442, 0.3051], ["O", 0.8033, 0.433, 0.1608], ["Si", 0.1086, 0.0038, 0.5667], ["O", 0.4983, 0.2981, 0.1678], ["Sc", 0.8432, 0.2727, 0.0598], ["Si", 0.848, 0.6207, 0.9299], ["O", 0.1925, 0.0796, 0.1059], ["O", 0.4669, 0.1648, 0.9696], ["Si", 0.3232, 0.7164, 0.7935], ["O", 0.6774, 0.1714, 0.0187], ["O", 0.1504, 0.414, 0.6969], ["O", 0.4064, 0.7527, 0.69], ["O", 0.8806, 0.8309, 0.3377], ["Si", 0.9055, 0.6693, 0.6241], ["O", 0.2963, 0.8319, 0.8732], ["O", 0.774, 0.2288, 0.2266], ["Sc", 0.3448, 0.7477, 0.0235], ["O", 0.1849, 0.474, 0.8941], ["Si", 0.9341, 0.835, 0.0277], ["O", 0.2008, 0.0588, 0.8913], ["O", 0.5491, 0.6499, 0.4348], ["O", 0.0484, 0.8698, 0.0989], ["O", 0.2063, 0.6635, 0.7529], ["O", 0.0479, 0.9166, 0.472], ["Si", 0.1409, 0.5539, 0.3137], ["Sc", 0.145, 0.7559, 0.1903], ["Si", 0.5055, 0.8516, 0.6817], ["Sc", 0.4842, 0.8815, 0.2214], ["O", 0.5597, 0.4025, 0.4293], ["Sc", 0.2911, 0.9741, 0.7691], ["O", 0.1477, 0.2422, 0.306], ["O", 0.4139, 0.8029, 0.3642], ["O", 0.4562, 0.7278, 0.1511], ["O", 0.842, 0.9011, 0.5664], ["O", 0.6358, 0.1955, 0.7993], ["Si", 0.4784, 0.4319, 0.1433], ["Sc", 0.4203, 0.6345, 0.2982], ["O", 0.5799, 0.1561, 0.3149], ["O", 0.2642, 0.2702, 0.842], ["Si", 0.7171, 0.1561, 0.3319], ["O", 0.6031, 0.5778, 0.7634], ["O", 0.3724, 0.4461, 0.7611]]}, "structure_after_r2scan": {"lattice_angstrom": [[11.498, 0.04, 0.213], [0.04, 11.869, -0.176], [0.213, -0.176, 11.617]], "sites_fractional": [["O", 0.7681, 0.6928, 0.8444], ["Si", 0.2694, 0.008, 0.1915], ["O", 0.3996, 0.6472, 0.8834], ["O", 0.7375, 0.5562, 0.9993], ["O", 0.7639, 0.6499, 0.2054], ["Si", 0.2138, 0.1637, 0.3926], ["Si", 0.7191, 0.5401, 0.1366], ["Si", 0.6858, 0.68, 0.7357], ["Si", 0.8079, 0.2943, 0.5617], ["O", 0.9825, 0.5448, 0.6255], ["Sc", 0.0625, 0.4096, 0.5498], ["O", 0.0288, 0.0158, 0.6777], ["O", 0.8274, 0.2016, 0.659], ["O", 0.5474, 0.8687, 0.5445], ["O", 0.8002, 0.5096, 0.3969], ["O", 0.1289, 0.1312, 0.5017], ["Sc", 0.7613, 0.9131, 0.2515], ["O", 0.3963, 0.4705, 0.2705], ["O", 0.742, 0.4029, 0.6128], ["O", 0.8151, 0.8753, 0.0822], ["Sc", 0.0783, 0.5566, 0.7761], ["Sc", 0.463, 0.3136, 0.3627], ["Sc", 0.8434, 0.3594, 0.3157], ["O", 0.4071, 0.0339, 0.1682], ["O", 0.9509, 0.7147, 0.491], ["O", 0.3976, 0.471, 0.0404], ["O", 0.6255, 0.8441, 0.3267], ["Sc", 0.7735, 0.0203, 0.997], ["O", 0.2373, 0.9638, 0.6052], ["O", 0.9274, 0.6922, 0.0012], ["Si", 0.782, 0.1811, 0.7914], ["Sc", 0.8671, 0.6496, 0.3344], ["O", 0.7992, 0.046, 0.8218], ["O", 0.9108, 0.1036, 0.0488], ["O", 0.9522, 0.9061, 0.9115], ["Si", 0.2541, 0.3855, 0.786], ["O", 0.7739, 0.6559, 0.6205], ["Sc", 0.4983, 0.4961, 0.8526], ["O", 0.5752, 0.3697, 0.9322], ["O", 0.769, 0.0415, 0.3549], ["Sc", 0.9053, 0.9206, 0.7308], ["O", 0.9311, 0.5241, 0.8623], ["O", 0.1942, 0.3031, 0.0766], ["O", 0.843, 0.2591, 0.8884], ["Si", 0.1155, 0.3181, 0.1958], ["Sc", 0.0632, 0.0201, 0.0001], ["Sc", 0.6559, 0.5129, 0.5238], ["Sc", 0.5458, 0.1391, 0.1451], ["O", 0.0349, 0.6317, 0.2736], ["O", 0.634, 0.9872, 0.1413], ["O", 0.1526, 0.4549, 0.2138], ["Si", 0.5398, 0.7943, 0.4287], ["O", 0.9294, 0.3243, 0.4883], ["Sc", 0.2274, 0.4855, 0.0469], ["Si", 0.5814, 0.2358, 0.9237], ["O", 0.9639, 0.7485, 0.7187], ["O", 0.5789, 0.5251, 0.1639], ["O", 0.2081, 0.6583, 0.0697], ["O", 0.6239, 0.8031, 0.7373], ["O", 0.2687, 0.8714, 0.1646], ["O", 0.3267, 0.232, 0.4257], ["O", 0.2368, 0.0428, 0.3235], ["O", 0.1357, 0.4952, 0.4322], ["Si", 0.9319, 0.8549, 0.4697], ["Sc", 0.282, 0.1806, 0.971], ["O", 0.7389, 0.2475, 0.4477], ["O", 0.457, 0.9652, 0.7439], ["O", 0.9769, 0.3166, 0.1833], ["O", 0.2482, 0.6501, 0.2992], ["O", 0.7869, 0.4243, 0.162], ["Si", 0.1137, 0.0078, 0.5639], ["O", 0.4987, 0.3064, 0.1752], ["Sc", 0.8391, 0.2667, 0.0619], ["Si", 0.8428, 0.6104, 0.924], ["O", 0.1895, 0.0769, 0.1075], ["O", 0.4626, 0.1735, 0.973], ["Si", 0.3244, 0.7139, 0.7866], ["O", 0.6739, 0.1801, 0.0197], ["O", 0.1579, 0.4054, 0.6875], ["O", 0.4077, 0.7575, 0.6816], ["O", 0.8862, 0.8313, 0.3391], ["Si", 0.9184, 0.6668, 0.6193], ["O", 0.2892, 0.827, 0.8699], ["O", 0.7652, 0.2248, 0.2332], ["Sc", 0.3432, 0.7491, 0.0202], ["O", 0.1856, 0.4675, 0.8874], ["Si", 0.9336, 0.8253, 0.0215], ["O", 0.1948, 0.0542, 0.8897], ["O", 0.5546, 0.6581, 0.4312], ["O", 0.0439, 0.8629, 0.0981], ["O", 0.2113, 0.6541, 0.7438], ["O", 0.0556, 0.9198, 0.4673], ["Si", 0.1468, 0.5568, 0.3148], ["Sc", 0.139, 0.7564, 0.1955], ["Si", 0.5089, 0.855, 0.6791], ["Sc", 0.4934, 0.8852, 0.2147], ["O", 0.5529, 0.4117, 0.4517], ["Sc", 0.2853, 0.9685, 0.7636], ["O", 0.1441, 0.2467, 0.3065], ["O", 0.4197, 0.8095, 0.3589], ["O", 0.4619, 0.7362, 0.141], ["O", 0.846, 0.8973, 0.572], ["O", 0.639, 0.1961, 0.7996], ["Si", 0.4711, 0.4362, 0.1514], ["Sc", 0.4309, 0.6402, 0.2921], ["O", 0.5673, 0.1618, 0.3252], ["O", 0.2642, 0.2611, 0.8321], ["Si", 0.707, 0.1596, 0.3431], ["O", 0.5982, 0.576, 0.7288], ["O", 0.3813, 0.4342, 0.7574]]}, "run_times": ["r²SCAN and HSE06 on the channel's crystal in our DFT code (8 atoms): 46 s on 16 vCPUs (Intel Xeon).", "melt, quench and vibrations of the glass with PET-MAD, 6 runs (110 atoms): 1,724 to 2,504 s each on 4 vCPUs (AMD EPYC).", "r²SCAN relaxation of the glass in our DFT code, 6 runs (110 atoms): 144 to 370 s each on 16 vCPUs (AMD EPYC, Intel Xeon).", "levels of the glass in our DFT code, once with HSE06 and twice with dielectric-dependent PBE0, 6 runs (110 atoms): 204 to 1,012 s each on 16 vCPUs (AMD EPYC).", "melt and quench of the insulator on the channel with PET-MAD, 10 runs (243 atoms): 618 to 1,673 s each on 16 vCPUs (AMD EPYC, Intel Xeon).", "r²SCAN relaxation of the stack in our DFT code, 10 runs (243 atoms): 191 to 976 s each on 16 vCPUs (AMD EPYC, Intel Xeon)."]}